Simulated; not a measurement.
{"formula": "Li2SnSe3", "space_group": "Cc", "property": "Raman spectrum", "method": {"name": "harmonic modes at Γ, from force constants by displacements in r²SCAN+rVV10, and Born charges and Raman tensors by perturbation theory in r²SCAN, with Placzek's formula for a powder's areas at 532 nm and 300 K, off resonance", "program": "The DFT code, with our own scripts for the modes, their symmetries and their areas", "known_error": "In our tests on 40 insulators, half of 110 measured Raman lines were met within 1.4%, and nine in ten within 7%; the line of largest area was the one that is measured strongest in 8 of 10 crystals (whose spectra we took from memory), and no efficiency was set against a measured one."}, "notes": ["Strongest means of largest area. Widths aren't calculated, and a narrow line may stand taller.", "Only a few kinds of bond are examined in naming a mode's motion, so it may also stretch others.", "Stability away from Γ wasn't calculated.", "The values leave out spin–orbit coupling.", "The remaining notes are on the crystal's structure and ground state.", "The gap in r²SCAN+rVV10 is typically 20 to 30% too narrow, by our tests."], "caution": "Some of these results are doubtful; see the notes after them.", "structure": {"cell": {"a": 12.522, "b": 7.21, "c": 7.826, "beta": 120.98}, "sites": [["Li", "4a", 0, 0.0658, 0], ["Li", "4a", 0.1739, 0.4123, 0.5264], ["Sn", "4a", 0.3172, 0.0852, -0.0068], ["Se", "4a", 0.1235, 0.0972, 0.3746], ["Se", "4a", 0.2921, 0.4174, 0.897], ["Se", "4a", 0.4575, 0.0797, 0.3828]], "relaxed_in": "r²SCAN+rVV10", "starting_structure": "a measured one from the Crystallography Open Database"}, "values": {"lines_allowed_by_symmetry": 33, "strongest_line_cm-1": 187, "strongest_line_percent_of_area": 30, "strongest_line_efficiency_1e-9_per_cm_per_sr": 1800, "total_efficiency_1e-9_per_cm_per_sr": 6000, "lines": [{"frequency_cm-1": 43, "symmetry": "A′", "area_percent_of_strongest": null, "kinetic_energy_and_motion": "Se 75%, Sn 20%"}, {"frequency_cm-1": 44, "symmetry": "A″", "area_percent_of_strongest": null, "kinetic_energy_and_motion": "Se 69%, Sn 27%"}, {"frequency_cm-1": 51, "symmetry": "A″", "area_percent_of_strongest": 5, "kinetic_energy_and_motion": "Se 83%"}, {"frequency_cm-1": 58, "symmetry": "A′", "area_percent_of_strongest": 6, "kinetic_energy_and_motion": "Se 82%"}, {"frequency_cm-1": 64, "symmetry": "A′", "area_percent_of_strongest": 37, "kinetic_energy_and_motion": "Se 67%, Sn 29%"}, {"frequency_cm-1": 69, "symmetry": "A″", "area_percent_of_strongest": 5, "kinetic_energy_and_motion": "Se 62%, Sn 33%"}, {"frequency_cm-1": 89, "symmetry": "A′", "area_percent_of_strongest": 42, "kinetic_energy_and_motion": "Se 76%, Sn 19%"}, {"frequency_cm-1": 93, "symmetry": "A′", "area_percent_of_strongest": 9, "kinetic_energy_and_motion": "Se 76%, Sn 19%"}, {"frequency_cm-1": 99, "symmetry": "A″", "area_percent_of_strongest": 9, "kinetic_energy_and_motion": "Se 79%"}, {"frequency_cm-1": 102, "symmetry": "A″", "area_percent_of_strongest": 22, "kinetic_energy_and_motion": "Se 70%, Sn 26%"}, {"frequency_cm-1": 110, "symmetry": "A″", "area_percent_of_strongest": 12, "kinetic_energy_and_motion": "Se 93%"}, {"frequency_cm-1": 114, "symmetry": "A′", "area_percent_of_strongest": 2, "kinetic_energy_and_motion": "Se 94%"}, {"frequency_cm-1": 141, "symmetry": "A″", "area_percent_of_strongest": "<1", "kinetic_energy_and_motion": "Se 86%"}, {"frequency_cm-1": 187, "symmetry": "A′", "area_percent_of_strongest": 100, "kinetic_energy_and_motion": "Se 84%, Sn 15%; stretches Sn–Se"}, {"frequency_cm-1": 190, "symmetry": "A″", "area_percent_of_strongest": 3, "kinetic_energy_and_motion": "Se 95%; stretches Sn–Se"}, {"frequency_cm-1": 191, "symmetry": "A′", "area_percent_of_strongest": 23, "kinetic_energy_and_motion": "Se 76%, Sn 24%; stretches Sn–Se"}, {"frequency_cm-1": 201, "symmetry": "A″", "area_percent_of_strongest": 2, "kinetic_energy_and_motion": "Se 52%, Sn 48%; stretches Sn–Se"}, {"frequency_cm-1": 229, "symmetry": "A″", "area_percent_of_strongest": 2, "kinetic_energy_and_motion": "Se 65%, Sn 35%; stretches Sn–Se"}, {"frequency_cm-1": 242, "symmetry": "A′", "area_percent_of_strongest": 32, "kinetic_energy_and_motion": "Se 58%, Sn 40%; stretches Sn–Se"}, {"frequency_cm-1": 263, "symmetry": "A′", "area_percent_of_strongest": 2, "kinetic_energy_and_motion": "Se 42%, Sn 37%, Li 20%; stretches Sn–Se"}, {"frequency_cm-1": 263, "symmetry": "A″", "area_percent_of_strongest": 3, "kinetic_energy_and_motion": "Se 52%, Sn 46%; stretches Sn–Se"}, {"frequency_cm-1": 267, "symmetry": "A′", "area_percent_of_strongest": 4, "kinetic_energy_and_motion": "Li 71%; stretches Li–Se"}, {"frequency_cm-1": 270, "symmetry": "A″", "area_percent_of_strongest": 2, "kinetic_energy_and_motion": "Li 92%; stretches Li–Se"}, {"frequency_cm-1": 290, "symmetry": "A″", "area_percent_of_strongest": "<1", "kinetic_energy_and_motion": "Li 93%; stretches Li–Se"}, {"frequency_cm-1": 292, "symmetry": "A′", "area_percent_of_strongest": 3, "kinetic_energy_and_motion": "Li 95%; stretches Li–Se"}, {"frequency_cm-1": 336, "symmetry": "A″", "area_percent_of_strongest": "<1", "kinetic_energy_and_motion": "Li 93%; stretches Li–Se"}, {"frequency_cm-1": 341, "symmetry": "A′", "area_percent_of_strongest": 3, "kinetic_energy_and_motion": "Li 93%; stretches Li–Se"}, {"frequency_cm-1": 350, "symmetry": "A′", "area_percent_of_strongest": 2, "kinetic_energy_and_motion": "Li 94%; stretches Li–Se"}, {"frequency_cm-1": 357, "symmetry": "A″", "area_percent_of_strongest": "<1", "kinetic_energy_and_motion": "Li 94%; stretches Li–Se"}, {"frequency_cm-1": 362, "symmetry": "A′", "area_percent_of_strongest": "<1", "kinetic_energy_and_motion": "Li 94%; stretches Li–Se"}, {"frequency_cm-1": 368, "symmetry": "A″", "area_percent_of_strongest": 1, "kinetic_energy_and_motion": "Li 96%; stretches Li–Se"}, {"frequency_cm-1": 384, "symmetry": "A′", "area_percent_of_strongest": 2, "kinetic_energy_and_motion": "Li 94%; stretches Li–Se"}, {"frequency_cm-1": 391, "symmetry": "A″", "area_percent_of_strongest": "<1", "kinetic_energy_and_motion": "Li 96%; stretches Li–Se"}], "optical_modes_by_where_symmetry_allows_them": {"Raman and infrared": "16A′ + 17A″"}, "mean_electronic_permittivity": 5.2}, "ground_state": {"method": "r²SCAN+rVV10", "program": "dft", "energy_above_hull_meV_per_atom": 0, "magnetic_order": "none"}, "notes_on_the_results": {"notes": ["Its lines under 50 cm⁻¹ aren't counted among the strongest, in the shares or in the efficiencies. They lie close to the laser's own line, and their areas go nearly as the inverse square of an unsure frequency. As calculated, and in percent of the strongest line above 50 cm⁻¹, those areas are 33 at 43 and 8 at 44 cm⁻¹.", "In the vibration at 187 cm⁻¹, with the largest move of an atom taken as 0.1 Å, the first-order changes of length include 0.00 to +0.14 Å for Sn–Se (2.48 to 2.62 Å long, and changing most at 2.62) and −0.06 to 0.00 Å for Li–Se (2.49 to 2.67 Å long, and changing most at 2.67).", "For the three strongest lines above 50 cm⁻¹, the sites with at least 15% of the kinetic energy are: Se3 (60%), Se1 (16%) and Sn (15%) in the A′ line at 187 cm⁻¹; Se3 (41%), Sn (19%), Se1 (18%) and Se2 (16%) in the A′ line at 89 cm⁻¹; Sn (29%), Se2 (26%), Se1 (23%) and Se3 (18%) in the A′ line at 64 cm⁻¹. An element's sites are numbered in the structure's order.", "With a least direct gap of only 1.69 eV in r²SCAN+rVV10, the Raman strengths are rough, and in our test a gap of 1.2 eV gave ZnO the wrong strongest line. They grow fast as a gap narrows, so any error in the gap shows in them, and a laser of 2.33 eV that is near the real gap, or above it, gives other strengths, by resonance.", "Polar modes are given at their transverse frequencies, with only the Raman area that is scattered within about 15 cm⁻¹ of those. Their longitudinal and oblique waves scatter at other frequencies, up to 398 cm⁻¹, and are left out of the lines, the total and the shares."]}, "run_times": {"this_property": ["r²SCAN+rVV10 finite-difference Γ-point phonons with their ground state (12 atoms, 48 k-points): 1.7 min on 16 vCPUs (AMD EPYC).", "r²SCAN DFPT permittivity and Born charges with their ground state (12 atoms, 48 k-points, further k-points of its own for the field's response): 75 s on 16 vCPUs (AMD EPYC).", "r²SCAN DFPT Raman tensors and χ⁽²⁾ with their ground state (12 atoms, 48 k-points, 6×6×6 k-mesh for the density and further k-points of its own for the field's response): 4.5 min on 16 vCPUs (AMD EPYC).", "Together these used 2.0 vCPU-hours."]}}